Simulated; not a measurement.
{"formula": "RuAsO4", "space_group": "I4_1md", "property": "optical response and colour of a metal", "method": {"name": "r²SCAN", "program": "dft", "known_error": "In our tests on 21 metals, its reflectance near 633 nm missed the measured one by 4 percentage points in the median, but by 19 to 28 in copper, TiN and AuAl₂, and in an earlier test by 38 in VN."}, "notes": ["The spectrum is that of independent particles, without local fields or spin–orbit coupling. The free electrons' damping isn't calculated, but taken as 0.1 eV. The transitions between bands are smeared by 0.1 eV, and their lifetimes, which would smooth peaks and dips, are left out.", "A reflectance is a flat surface's at normal incidence, and the colour is that of its mirror reflection in daylight. They and ε are means over polarisations. The film is free-standing and has that mean ε, and the sunlight is AM1.5G. The sphere is far smaller than the wavelength, and a value for a range is a mean over photon energy. The dip is the lowest clear local minimum from 390 to 750 nm, and its place is only rough.", "These are the figures of the magnetic order that is given, and can change much with that order. The plasma energy and colour can be far off if the moments are false.", "The remaining notes are on the crystal's structure and ground state.", "Without a U, r²SCAN can turn an insulating oxide or halide with moments into a metal.", "r²SCAN can give a metal moments that are too large, or that the real one lacks, and can choose the wrong order."], "caution": "Some of these results are doubtful; see the notes after them.", "structure": {"cell": {"a": 6.345, "c": 6.021}, "sites": [["Ru", "4a", 0, 0, 0], ["As", "4a", 0, 0, 0.4878], ["O", "8b", 0, 0.1921, 0.7235], ["O", "8b", 0, 0.191, 0.2558]], "relaxed_in": "r²SCAN", "starting_structure": "a calculated one from the Alexandria database"}, "values": {"unscreened_plasma_energy_of_free_electrons_eV": null, "polarisation_of_plasmon_and_onset": "none, as they are those of the mean ε", "lowest_plasmon_eV": null, "interband_onset_eV": 0.46, "reflectance_percent": {"450 nm": 22, "550 nm": 24, "633 nm": 27, "650 nm": 27}, "permittivity_at_633_nm": {"ε1": 5.2, "ε2": 6.4}, "dip_in_reflectance": {"wavelength_nm": 480, "reflectance_percent": 21}, "interband_ε2": {"0.5 eV": 1.6, "0.75 eV": 4.6, "1 eV": 6.2, "1.25 eV": 5.7, "1.5 eV": 15, "2 eV": 6.5, "3 eV": 4.9, "5 eV": 2.9}, "colour_CIELAB": {"L*": 56, "a*": 5, "b*": 4, "C*": 7}, "sunlight_absorbed_by_an_opaque_piece_percent": 69, "daylight_through_a_10_nm_film_percent": 58, "width_of_hyperbolic_range_eV": 0.0, "absorption_of_a_small_sphere_in_water_um2_per_um3": {"400 to 700 nm": 13, "700 to 1350 nm": 6.1}, "mean_interband_ε2_from_800_to_2500_nm": 6.7}, "ground_state": {"method": "r²SCAN", "program": "dft", "energy_above_hull_meV_per_atom": 40, "magnetic_order": "antiferromagnetic"}, "notes_on_the_results": {"notes": ["In this method it is a semimetal, whose few free carriers depend on how the Fermi level is smeared. Their plasma energy comes out about 0.7 eV (0.8 across c and 0.6 along c), which is too rough to count as a value, and the plasmon gets none either.", "Up to 8 eV, the mean ε₂ of the transitions between bands has local peaks of 15 at 1.5 eV and 6.8 at 7.1 eV. It first reaches 1 at 0.46 eV.", "At 633 nm, by axis, ε is 4.2 + 5.1i across c and 7.1 + 9.1i along c. Depending on the polarisation, it reflects 24% across c and 34% along c, a contrast of 10 points.", "Between 0.5 and 5 eV, a small sphere of it in water absorbs with its most prominent peak at 1.72 eV, where its cross-section for each volume is 17 μm² per μm³ and ε is 0.55 + 5.9i for the polarisation that absorbs most. By 5 eV that cross-section has risen further, to 21. The sphere's plasmon needs ε₁ near −3.5 and a small ε₂.", "From 7.39 eV to 7.57 eV, ε₁ is negative for one polarisation and positive for another. But to count as hyperbolic it has to be larger in size than ε₂ in both, and no such range is 0.05 eV wide. Within that stretch it comes nearest at 7.48 eV, where ε is 2.1 + 5.3i across c and −0.18 + 7.0i along c.", "The remaining notes are on the crystal's structure and ground state.", "The ground state leaves out spin–orbit coupling, which is strong on Ru, and can change or remove the moments, and with them the order and any gap."]}, "run_times": {"this_property": ["r²SCAN single point with independent-particle optics (12 atoms, 9×9×9 k-mesh, 52 empty bands, spin-polarised): 15 min on 16 vCPUs (AMD EPYC)."]}}